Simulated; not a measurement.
{"material": "amorphous Si₇₂H₂₃N₅ at 2.195 g/cm³", "nominal_atomic_percent": {"H": 23.0, "N": 5.0, "Si": 72.0}, "how_its_cells_were_made": "Learned potentials (NEPs) cooled 6 melts of about 121 atoms (starting temperature 2000 to 2300 K) at 4.3 to 73 K/ps, at the stated density. Of several coolings of each, the amorphous one of lowest energy was annealed by the learned potential PET-MAD. The amorphous ones were 6 from NEP89. VASP, in r²SCAN+rVV10 without spin, then relaxed each glass's atoms at 0 K. Springs hindered gas molecules from forming while it was hot. The density is an input. So fast a quench leaves far more dangling bonds than a real film has, and the composition may really crystallise or unmix.", "cell": "Number 5 of 6. One cell's values scatter about the glass's.", "atoms_in_the_cell": {"H": 28, "N": 6, "Si": 88}, "structure": {"method": "A learned potential's quench, last relaxed in r²SCAN+rVV10 by our DFT code.", "cubic_cell_side_angstrom": 12.503, "positions_angstrom": {"H": [[8.07, 0.87, 6.49], [8.14, 0.26, 3.63], [1.28, 9.28, 6.6], [6.56, 4.63, 0.11], [8.83, 0.73, 0.79], [4.7, 0.1, 1.17], [11.3, 1.84, 10.76], [6.81, 6.95, 3.39], [9.22, 2.1, 3.24], [10.36, 1.71, 1.57], [8.24, 5.1, 3.7], [5.76, 2.71, 3.06], [4.59, 3.07, 7.9], [7.56, 3.63, 10.66], [10.45, 11.46, 5.19], [6.29, 2.1, 1.0], [4.36, 2.39, 4.96], [7.96, 4.37, 2.0], [5.89, 9.04, 2.54], [5.51, 5.4, 2.03], [10.18, 1.08, 7.23], [11.17, 11.61, 2.67], [9.37, 2.6, 11.7], [6.11, 4.21, 4.87], [10.08, 0.71, 9.61], [6.96, 2.5, 5.22], [8.31, 1.31, 8.83], [8.41, 7.87, 1.76]], "N": [[3.87, 7.46, 1.8], [6.13, 7.66, 0.37], [2.52, 11.34, 0.36], [4.61, 10.03, 0.63], [3.9, 11.27, 3.15], [5.47, 4.68, 5.5]], "Si": [[8.69, 10.66, 7.84], [3.22, 6.81, 5.7], [11.53, 5.02, 7.05], [7.03, 9.03, 7.8], [9.86, 2.61, 4.49], [6.79, 7.97, 4.49], [9.76, 6.31, 6.07], [4.6, 8.56, 5.11], [5.61, 0.09, 8.4], [2.81, 4.42, 3.06], [7.79, 12.46, 9.14], [0.59, 12.44, 6.02], [8.18, 2.3, 6.07], [8.03, 11.97, 0.69], [1.84, 7.99, 7.11], [2.42, 3.29, 6.61], [6.12, 5.31, 7.0], [7.92, 4.92, 0.63], [0.68, 5.03, 3.66], [5.12, 8.59, 1.37], [12.25, 7.63, 9.92], [3.43, 8.53, 8.64], [5.45, 7.44, 11.25], [8.69, 8.58, 11.22], [0.65, 1.46, 2.81], [9.66, 4.97, 4.13], [7.56, 7.09, 6.54], [1.17, 7.26, 11.66], [9.61, 10.33, 0.07], [2.43, 8.16, 2.48], [1.06, 4.99, 11.96], [5.18, 12.14, 4.0], [2.13, 10.52, 9.51], [11.66, 11.18, 11.61], [9.56, 4.09, 11.73], [3.46, 10.32, 11.72], [9.96, 7.22, 9.76], [3.36, 2.3, 12.47], [9.44, 4.77, 9.49], [0.37, 3.8, 5.59], [1.0, 3.75, 10.0], [9.54, 9.09, 2.07], [11.4, 3.56, 8.86], [2.8, 2.22, 2.28], [9.46, 10.42, 5.62], [10.92, 1.24, 8.52], [3.91, 11.38, 1.44], [6.74, 12.41, 11.33], [0.17, 11.71, 2.62], [11.72, 2.13, 1.13], [10.69, 8.47, 6.14], [11.55, 4.38, 0.51], [2.65, 0.86, 6.78], [6.65, 9.05, 10.07], [5.24, 11.04, 10.25], [3.09, 9.91, 3.87], [8.14, 9.79, 3.83], [4.85, 5.35, 10.53], [3.38, 4.64, 12.24], [7.79, 7.24, 0.41], [12.05, 1.77, 4.87], [2.3, 4.81, 8.4], [2.25, 0.3, 9.03], [6.1, 3.41, 10.64], [7.27, 11.74, 2.97], [12.15, 0.99, 11.64], [4.85, 9.67, 7.12], [0.12, 12.14, 8.29], [0.96, 10.66, 4.53], [10.4, 9.13, 8.38], [7.67, 3.73, 7.88], [12.32, 8.64, 4.55], [4.1, 5.73, 1.67], [0.56, 6.4, 8.09], [5.64, 1.81, 12.18], [4.62, 11.95, 6.38], [12.21, 10.06, 9.59], [5.76, 2.43, 8.58], [1.47, 7.07, 4.26], [4.68, 1.84, 3.6], [11.23, 5.58, 2.49], [11.46, 7.92, 2.45], [0.88, 10.8, 0.64], [1.75, 1.67, 10.85], [0.7, 8.52, 1.02], [4.31, 6.08, 8.37], [3.76, 4.58, 5.22], [3.21, 8.17, 10.95]]}}, "density": {"method": "It's an input.", "g_per_cm3": 2.2}, "pressure": {"method": "The static pressure at that density, in r²SCAN+rVV10 by our DFT code.", "known_error": "It was within 1.5 GPa of VASP's in 19 films. It depends on the quench, and isn't a prediction of a deposited film's stress.", "gpa": 2.2}, "thermal_conductivity": {"method": "Calculated by the harmonic theory of Allen and Feldman, in r²SCAN+rVV10 without spin, by our plane-wave PAW DFT code. That relaxed the cell's atoms again at its volume, to 0.003 eV/Å, and found its force constants by perturbation theory, at 500 eV and the k-point (¼, ¼, ¼). They were interpolated to 4×4×4 wavevectors, with the long-ranged forces of the Born charges. A mode's diffusivity sums its couplings to the others by the heat flux, and we gave that sum's delta function a Gaussian's standard deviation of 1.1 meV, which is four spacings of the lower half of the modes. The modes have Bose–Einstein statistics, and the structure is frozen at every temperature. Anharmonicity, the long free paths of sound waves, any electrons' heat and a film's interfaces are left out.", "known_error": "It failed its check, and can read far too low. For 17 films of silicon nitride, silicon and carbon at room temperature, it gave a median 0.7 of the measured value, and 0.4 to 1.0 for eight in ten. It told them apart no better than one constant does. Hydrogenated silicon came out at a third of the measured value, and a bulk diamond-like carbon at under a tenth. Three carbon films read 0.8 to 1.5 at room temperature, and 0.4 to 0.9 at 100 K.", "cautions": ["Some of these results are doubtful; see the notes after them."], "at_300_k_w_per_m_k": 0.626, "along_x_y_and_z_at_300_k_w_per_m_k": [0.587, 0.62, 0.67], "by_temperature_w_per_m_k": {"100 K": 0.379, "150 K": 0.492, "200 K": 0.558, "250 K": 0.599, "300 K": 0.626, "400 K": 0.656, "500 K": 0.672, "600 K": 0.681}, "notes_on_the_results": {"cautions": ["In this cell, halving or doubling the Gaussian changes the value at 100 K by 14%."]}}, "dielectric_response": {"method": "Perturbation theory in r²SCAN+rVV10 by our DFT code, on a shifted 2×2×2 mesh, with the ions' part from the harmonic modes at Γ. One soft mode can dominate that part in a cell.", "known_error": "These weren't checked against measurements, and defect levels in a quenched cell's gap can inflate them. In 16 cells the electronic constant was a median 7% above that of a method in VASP, and the static one 11%. In this cell, the program warned that the k-points may be too few for this response.", "electronic_dielectric_constant": 14.7, "static_dielectric_constant": 17.4, "mean_born_charges_e": {"H": -0.64, "N": -3.2, "Si": 0.42}}, "run_times": ["r²SCAN+rVV10 relaxation, perturbation theory with a field and Allen–Feldman sums in our DFT code (122 atoms): 3,272 s on 16 vCPUs (AMD EPYC)."]}